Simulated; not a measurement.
{"material": "Ru₂Si on Ga₂AsSb(001)", "family": "semiconductors under one contact", "design": {"semiconductor": "Ga2AsSb", "face": "(001)", "contact": "Ru2Si"}, "name": "Ru₂Si on Ga₂AsSb(001)", "semiconductor": "Ga2AsSb", "semiconductor_face": "(001)", "contact": "Ru2Si", "contact_structure": "Co₂Si type", "contact_space_group": "Pnma", "spin": "none, so any magnetic order is left out", "terminating_element": null, "segregated_element": null, "method": "Periodic cells of alternating semiconductor and contact, each with two interfaces and its own orientation of the contact, which takes the strain. The learned potential PET-MAD chose each cell's endings and arrangement. Our DFT code then relaxed all but the semiconductor's middle in r²SCAN (PAW, 480 eV). A barrier joins r²SCAN's Fermi level to the bulk's HSE06 band edges through the electrostatic potential in that middle, with spin–orbit coupling in the valence edge. It and the interface energy are means of the cell's two interfaces. The interface energy is against the bulk semiconductor and the strained contact, whose strain energy is the learned potential's, at the chemical potentials given, which are in the middle of any range that is left free, and against the pure element for any added atoms. That with no reservoir has each cell at the potentials that favour it least, of those that the two crystals allow with the difference between the two mixed elements held as given. A relaxation has settled once its forces are under 0.12 eV/Å and the next step promises under 0.03 eV, or once they are under 0.35 eV/Å and two steps have gained under 0.03 eV.", "check_against_measurements": {"summary": "The calculated electron barriers were compared with 84 published values, for cleanly laid metals and a few silicides on 16 semiconductors, and their difference between two semiconductors under one contact was 0.42 eV off (root mean square), or 0.38 eV without two partly finished cases. Diamond, SiC, GaN and ZnO were then set aside, as their barriers had been 0.6 to 1.2 eV off in separate checks of changing the contact, and on the other eleven it was 0.30 eV off, against 0.58 eV for predicting none, with barriers that were 0.16 eV too low on average, and nearly 0.4 eV on ZnS, ZnTe and CdTe. The difference between two contacts on one III–V crystal was worse than predicting none, and so was that between two nitrides or other such compounds on Si or Ge. On Ge, counting a later comparison, six of the seven contacts that were calculated under 0.35 eV measure 0.49 to 0.60. The ordered alloys, InAs, GaSb, AlSb, AlP, BP, BAs, BeTe, CdSe, the polar faces of CdS, compound contacts on any of these but Si and Ge, hole barriers, interface energies and the effect of changing the face are unchecked.", "properties": {"electron barrier": {"bar": "missed, with an error in a change of 0.42 eV, against a bar of 0.40 and 1.50 for predicting no change, once two partly finished cases are counted", "least_change_taken_as_resolved": "0.45 eV"}}, "failed": {"a barrier's change between two contacts on one III–V crystal": "an error in a change of 0.22 eV, against a bar of 0.40 and 0.17 for predicting no change", "a barrier's change between two nitrides or other such compounds on Si or Ge": "an error in a change of 0.36 eV, against a bar of 0.40 and 0.26 for predicting no change"}}, "notes": ["with one cell, the barrier is that of the arrangement found, and another search could give a different one", "arsenic's chemical potential is against its layers as r²SCAN relaxed them, which lie much further apart than in grey arsenic", "every interface is clean and at 0 K; the search lets the outer 3 to 4 Å of each crystal mix, which for a reactive metal can take up most or all of the contact, as that may be only 11 Å thick", "the search is short and can miss the lowest arrangement, and the barriers have no image lowering or band bending", "the k-mesh is shifted to leave out the zone's centre, so states at a band's very edge aren't sampled; a negative barrier means that the Fermi level lies in the band, and its size is rough", "VASP supplied the band edges' small steps from the k-mesh to the true extrema, and the spin–orbit shift", "the two mixed elements' chemical potentials differ as the energies of formation of GaAs and GaSb do, or as nearly as the contact allows", "Ga₂AsSb is an ordered crystal, which stands for the alloy with equal parts", "a parent compound's calculated gap is 0.2 to 0.4 eV too narrow, so this crystal's is probably narrower than the real alloy's"], "caution": "Some of these results are doubtful; see the notes after them.", "electron_barrier_eV": 0.03, "hole_barrier_eV": 0.39, "hse06_band_gap_eV": 0.41, "interface_energy_J_per_m2": 0.76, "interface_energy_with_no_reservoir_J_per_m2": 1.1, "values_are": "means over the cells", "cells_without_a_result": 0, "barrier_standard_error_eV": 0.14, "barrier_standard_error_is": "from the 0.14 eV by which such a contact's cells usually scatter", "chemical_potentials_against_the_elements_eV": {"Ga": -0.2, "As": -0.63, "Sb": -0.2, "Ru": -0.3, "Si": -0.6}, "cells": [{"contact_face": "(001)", "contact_strains_percent": [6.5, -6.7], "area_angstrom2": 104.6, "formula": "As24Ga55Ru70Sb24Si40", "electron_barrier_eV": 0.03, "hole_barrier_eV": 0.39, "interface_energy_J_per_m2": 0.76, "k_mesh": [4, 2, 1], "largest_force_eV_per_angstrom": 0.092, "relaxation_settled": true, "thickest_mixed_layer_angstrom": 0.8, "contact_atoms": 110, "contact_atoms_over_3.6_angstrom_from_the_semiconductors": 66, "structure_from_the_learned_potential": {"lattice_angstrom": [[4.176, 8.351, 0.0], [-8.351, 8.351, 0.0], [3.404, -4.506, 38.753]], "species": ["Ru", "Ru", "Ru", "Ru", "Ru", "Ru", "Ru", "Ru", "Ru", "Ru", "Si", "Si", "Si", "Si", "Si", "Ru", "Ru", "Ru", "Ru", "Ru", "Si", "Si", "Ru", "Si", "Ru", "Ru", "Si", "Si", "Ga", "Ru", "Ga", "Ga", "Ga", "Ru", "Ga", "Ga", "Ga", "Sb", "Sb", "Sb", "Sb", "Sb", "Sb", "Ga", "Ga", "Ga", "Ga", "Ga", "Ga", "As", "As", "As", "As", "As", "As", "Ga", "Ga", "Ga", "Ga", "Ga", "Ga", "Sb", "Sb", "Sb", "Sb", "Sb", "Sb", "Ga", "Ga", "Ga", "Ga", "Ga", "Ga", "As", "As", "As", "As", "As", "As", "Ga", "Ga", "Ga", "Ga", "Ga", "Ga", "Sb", "Sb", "Sb", "Sb", "Sb", "Sb", "Ga", "Ga", "Ga", "Ga", "Ga", "Ga", "As", "As", "As", "As", "As", "As", "Ga", "Ga", "Ga", "Ga", "Ga", "Ga", "Sb", "Sb", "Sb", "Sb", "Sb", "Sb", "Ga", "Ga", "Ga", "Ga", "Ga", "Ga", "As", "As", "As", "As", "As", "As", "Ga", "Ga", "Ga", "Ga", "Ga", "Ga", "Ru", "Si", "Ru", "Ru", "Ru", "Si", "Ru", "Ru", "Si", "Si", "Si", "Ru", "Ru", "Ru", "Ru", "Si", "Si", "Si", "Si", "Si", "Ru", "Ru", "Ru", "Ru", "Ru", "Ru", "Ru", "Ru", "Ru", "Ru", "Si", "Si", "Si", "Si", "Si", "Ru", "Ru", "Ru", "Ru", "Ru", "Ru", "Ru", "Ru", "Ru", "Ru", "Si", "Si", "Si", "Si", "Si", "Ru", "Ru", "Ru", "Ru", "Ru", "Ru", "Ru", "Ru", "Ru", "Ru", "Si", "Si", "Si", "Si", "Si", "Ru", "Ru", "Ru", "Ru", "Ru", "Ru", "Ru", "Ru", "Ru", "Ru", "Si", "Si", "Si", "Si", "Si"], "cartesian_positions_angstrom": [[-2.765, 9.218, -16.383], [-5.176, 14.241, -16.015], [-6.043, 7.548, -15.924], [0.543, 10.859, -15.848], [-0.203, 4.308, -15.779], [1.955, 8.587, -15.441], [-1.47, 6.739, -15.482], [-3.961, 11.732, -15.502], [-4.971, 4.952, -15.36], [-7.285, 10.043, -15.199], [-3.772, 7.041, -14.915], [-6.32, 12.33, -14.844], [-3.025, 13.921, -14.834], [-1.36, 2.449, -14.724], [-0.301, 8.6, -14.577], [1.147, 6.277, -14.284], [-4.154, 15.921, -14.063], [-4.426, 9.318, -14.194], [-2.485, 4.487, -14.066], [-1.745, 10.535, -14.175], [-6.124, 7.922, -13.513], [-0.892, 5.916, -13.279], [-4.816, 13.323, -13.27], [-0.463, 12.296, -13.241], [0.966, 10.178, -13.194], [0.419, 3.703, -13.067], [2.075, 8.054, -13.036], [-3.574, 11.401, -13.116], [-2.515, 8.032, -12.978], [-4.521, 6.27, -12.77], [-0.225, 1.268, -12.731], [-5.862, 10.704, -12.595], [-2.689, 14.232, -12.151], [-0.101, 7.776, -12.097], [-1.84, 3.641, -11.811], [1.398, 5.667, -11.77], [-1.611, 10.07, -11.639], [0.679, 2.251, -10.373], [-4.599, 14.433, -10.35], [0.607, 10.368, -10.284], [-3.995, 10.438, -10.292], [-3.896, 6.275, -10.253], [-0.928, 6.299, -10.063], [4.141, 8.364, -8.885], [0.029, 12.514, -8.691], [-4.156, 12.463, -8.654], [-4.145, 8.381, -8.664], [-0.004, 8.306, -8.584], [-0.035, 4.194, -8.634], [-2.065, 12.55, -7.31], [-6.296, 8.346, -7.389], [-6.259, 12.526, -7.282], [2.129, 8.315, -7.322], [-2.102, 4.137, -7.241], [-2.098, 8.44, -7.226], [-2.091, 10.505, -5.88], [-6.262, 6.291, -5.934], [-6.277, 10.417, -5.933], [2.102, 6.25, -5.901], [2.086, 10.4, -5.898], [-2.086, 6.285, -5.901], [0.0, 10.439, -4.326], [-4.176, 6.264, -4.326], [-4.176, 10.439, -4.326], [-4.176, 14.615, -4.326], [0.0, 2.088, -4.326], [0.0, 6.264, -4.326], [-4.176, 4.176, -2.748], [-4.176, 8.351, -2.748], [-4.176, 12.527, -2.748], [0.0, 0.0, -2.748], [0.0, 4.176, -2.748], [0.0, 8.351, -2.748], [-2.088, 12.527, -1.374], [-6.264, 8.351, -1.374], [-6.264, 12.527, -1.374], [2.088, 8.351, -1.374], [-2.088, 4.176, -1.374], [-2.088, 8.351, -1.374], [-2.088, 10.439, 0.0], [-6.264, 6.264, 0.0], [-6.264, 10.439, 0.0], [2.088, 6.264, 0.0], [2.088, 10.439, 0.0], [-2.088, 6.264, 0.0], [0.0, 10.439, 1.579], [-4.176, 6.264, 1.579], [-4.176, 10.439, 1.579], [-4.176, 14.615, 1.579], [0.0, 2.088, 1.579], [0.0, 6.264, 1.579], [-4.176, 4.176, 3.158], [-4.176, 8.351, 3.158], [-4.176, 12.527, 3.158], [0.0, 0.0, 3.158], [0.0, 4.176, 3.158], [0.0, 8.351, 3.158], [-2.088, 12.527, 4.531], [-6.264, 8.351, 4.531], [-6.264, 12.527, 4.531], [2.088, 8.351, 4.531], [-2.088, 4.176, 4.531], [-2.088, 8.351, 4.531], [-2.05, 10.406, 5.874], [-6.227, 6.28, 5.888], [-6.264, 10.447, 5.88], [2.042, 6.284, 5.954], [2.062, 10.426, 5.877], [-2.094, 6.27, 5.969], [-4.144, 10.426, 7.397], [-0.034, 2.091, 7.463], [-4.142, 14.856, 7.462], [0.011, 10.321, 7.511], [-4.212, 6.217, 7.557], [-0.024, 6.28, 7.669], [-4.018, 12.647, 8.745], [-4.201, 8.384, 9.048], [-0.084, 12.386, 9.082], [-0.089, 4.087, 9.158], [-8.208, 8.519, 9.212], [-0.1, 8.375, 9.33], [-6.052, 12.354, 9.983], [-2.19, 12.443, 10.365], [-2.258, 8.177, 10.513], [-2.342, 3.738, 10.617], [-5.338, 8.332, 11.296], [1.178, 7.957, 11.53], [-1.771, 5.982, 11.584], [-8.059, 9.0, 11.648], [-5.549, 5.883, 11.742], [2.27, 5.51, 11.801], [-4.675, 11.238, 11.739], [-0.949, 10.285, 12.558], [-3.314, 9.019, 12.677], [-2.33, 2.586, 12.8], [3.035, 7.571, 13.096], [-2.603, 11.986, 12.875], [-3.615, 4.66, 12.974], [-3.822, 14.1, 13.159], [0.211, 6.244, 13.076], [-6.141, 9.832, 13.085], [0.846, 3.726, 13.146], [-3.893, 6.935, 13.527], [-1.39, 7.982, 13.597], [0.775, 9.024, 13.72], [-0.387, 1.861, 13.837], [-5.316, 12.446, 13.997], [-5.946, 5.878, 14.253], [-1.619, 5.157, 14.317], [-7.35, 8.168, 14.387], [-4.146, 10.455, 14.48], [-0.82, 12.057, 14.676], [1.656, 6.756, 14.863], [-1.79, 9.817, 15.154], [-2.602, 3.053, 15.16], [-5.004, 8.256, 15.154], [0.516, 4.552, 15.303], [-4.333, 14.679, 15.421], [-3.585, 5.747, 15.665], [-0.714, 7.088, 15.704], [-6.468, 10.514, 15.719], [-3.066, 12.284, 15.763], [2.719, 8.769, 15.771], [-5.371, 12.514, 16.525], [0.448, 9.335, 16.253], [-1.939, 14.222, 16.68], [-0.38, 2.486, 16.471], [-2.85, 7.832, 16.599], [1.828, 6.334, 17.103], [-0.569, 11.652, 16.976], [-7.278, 8.182, 16.904], [-1.489, 4.74, 17.06], [-3.948, 9.991, 16.957], [1.037, 3.836, 17.861], [-1.306, 9.065, 17.782], [-3.982, 13.892, 17.956], [-2.322, 2.185, 17.782], [-4.82, 7.467, 17.763], [-0.147, 6.216, 18.266], [-2.537, 11.352, 18.234], [3.28, 7.794, 18.213], [-3.319, 4.413, 18.473], [-5.961, 9.708, 18.182], [-4.835, 11.639, 19.07], [1.016, 8.261, 18.994], [-1.433, 13.385, 19.008], [0.096, 1.516, 18.952], [-2.431, 6.621, 18.961], [2.124, 5.645, 19.749], [-0.303, 10.809, 19.602], [-6.963, 7.463, 19.501], [-1.047, 4.141, 19.652], [-3.544, 9.209, 19.525], [1.258, 3.455, 20.293], [-1.375, 8.79, 20.378], [-3.864, 13.902, 20.491], [-2.188, 2.091, 20.232], [-4.679, 7.165, 20.177], [-0.341, 6.602, 20.644], [-2.619, 11.644, 20.749], [3.185, 8.023, 20.743], [-3.557, 4.808, 20.863], [-6.022, 9.67, 20.717], [-5.137, 12.278, 21.662], [0.684, 9.016, 21.524], [-1.813, 14.222, 21.627], [-0.25, 2.121, 21.543], [-2.836, 7.359, 21.581], [1.695, 6.784, 22.058], [-0.783, 11.926, 22.271], [-7.42, 8.321, 22.126], [-1.684, 5.219, 22.191], [-4.025, 10.086, 21.91]]}, "structure_relaxed_in_r2scan": {"lattice_angstrom": [[4.176, 8.351, 0.0], [-8.351, 8.351, 0.0], [3.436, -4.524, 38.731]], "species": ["Ru", "Ru", "Ru", "Ru", "Ru", "Ru", "Ru", "Ru", "Ru", "Ru", "Si", "Si", "Si", "Si", "Si", "Ru", "Ru", "Ru", "Ru", "Ru", "Si", "Si", "Ru", "Si", "Ru", "Ru", "Si", "Si", "Ga", "Ru", "Ga", "Ga", "Ga", "Ru", "Ga", "Ga", "Ga", "Sb", "Sb", "Sb", "Sb", "Sb", "Sb", "Ga", "Ga", "Ga", "Ga", "Ga", "Ga", "As", "As", "As", "As", "As", "As", "Ga", "Ga", "Ga", "Ga", "Ga", "Ga", "Sb", "Sb", "Sb", "Sb", "Sb", "Sb", "Ga", "Ga", "Ga", "Ga", "Ga", "Ga", "As", "As", "As", "As", "As", "As", "Ga", "Ga", "Ga", "Ga", "Ga", "Ga", "Sb", "Sb", "Sb", "Sb", "Sb", "Sb", "Ga", "Ga", "Ga", "Ga", "Ga", "Ga", "As", "As", "As", "As", "As", "As", "Ga", "Ga", "Ga", "Ga", "Ga", "Ga", "Sb", "Sb", "Sb", "Sb", "Sb", "Sb", "Ga", "Ga", "Ga", "Ga", "Ga", "Ga", "As", "As", "As", "As", "As", "As", "Ga", "Ga", "Ga", "Ga", "Ga", "Ga", "Ru", "Si", "Ru", "Ru", "Ru", "Si", "Ru", "Ru", "Si", "Si", "Si", "Ru", "Ru", "Ru", "Ru", "Si", "Si", "Si", "Si", "Si", "Ru", "Ru", "Ru", "Ru", "Ru", "Ru", "Ru", "Ru", "Ru", "Ru", "Si", "Si", "Si", "Si", "Si", "Ru", "Ru", "Ru", "Ru", "Ru", "Ru", "Ru", "Ru", "Ru", "Ru", "Si", "Si", "Si", "Si", "Si", "Ru", "Ru", "Ru", "Ru", "Ru", "Ru", "Ru", "Ru", "Ru", "Ru", "Si", "Si", "Si", "Si", "Si", "Ru", "Ru", "Ru", "Ru", "Ru", "Ru", "Ru", "Ru", "Ru", "Ru", "Si", "Si", "Si", "Si", "Si"], "cartesian_positions_angstrom": [[-2.754, 9.121, -16.31], [-5.206, 14.41, -16.482], [-6.123, 7.547, -16.117], [0.511, 10.906, -15.832], [-0.181, 4.304, -15.771], [1.886, 8.658, -15.478], [-1.458, 6.719, -15.457], [-4.08, 11.779, -15.486], [-4.995, 5.006, -15.349], [-7.37, 10.123, -15.254], [-3.824, 7.084, -14.933], [-6.264, 12.431, -14.838], [-3.148, 13.862, -14.843], [-1.369, 2.434, -14.689], [-0.416, 8.649, -14.606], [1.314, 6.296, -14.354], [-4.25, 15.838, -14.245], [-4.52, 9.288, -14.193], [-2.432, 4.446, -14.016], [-1.773, 10.614, -14.246], [-6.152, 7.74, -13.687], [-0.755, 5.855, -13.336], [-4.803, 13.276, -13.028], [-0.454, 12.301, -13.268], [0.865, 10.159, -13.213], [0.535, 3.678, -13.045], [2.111, 8.159, -13.066], [-3.6, 11.366, -13.193], [-2.518, 7.89, -12.966], [-4.515, 6.233, -12.763], [0.208, 1.141, -12.905], [-5.75, 10.734, -12.291], [-2.618, 14.062, -12.098], [-0.066, 7.754, -12.13], [-1.732, 3.24, -11.902], [1.446, 5.724, -11.771], [-1.659, 9.975, -11.752], [0.39, 2.372, -10.357], [-4.589, 14.411, -10.328], [0.497, 10.348, -10.284], [-3.989, 10.36, -10.238], [-3.797, 6.261, -10.254], [-0.823, 6.364, -10.02], [4.129, 8.373, -8.945], [0.013, 12.512, -8.727], [-4.176, 12.439, -8.645], [-4.142, 8.313, -8.619], [0.007, 8.336, -8.522], [-0.027, 4.283, -8.552], [-2.077, 12.554, -7.315], [-6.32, 8.334, -7.396], [-6.256, 12.524, -7.244], [2.154, 8.329, -7.307], [-2.13, 4.146, -7.231], [-2.102, 8.44, -7.184], [-2.094, 10.521, -5.874], [-6.269, 6.29, -5.938], [-6.282, 10.396, -5.929], [2.109, 6.26, -5.894], [2.093, 10.404, -5.893], [-2.089, 6.283, -5.892], [0.0, 10.439, -4.326], [-4.176, 6.264, -4.326], [-4.176, 10.439, -4.326], [-4.176, 14.615, -4.326], [0.0, 2.088, -4.326], [0.0, 6.264, -4.326], [-4.176, 4.176, -2.748], [-4.176, 8.351, -2.748], [-4.176, 12.527, -2.748], [0.0, 0.0, -2.748], [0.0, 4.176, -2.748], [0.0, 8.351, -2.748], [-2.088, 12.527, -1.374], [-6.264, 8.351, -1.374], [-6.264, 12.527, -1.374], [2.088, 8.351, -1.374], [-2.088, 4.176, -1.374], [-2.088, 8.351, -1.374], [-2.088, 10.439, 0.0], [-6.264, 6.264, 0.0], [-6.264, 10.439, 0.0], [2.088, 6.264, 0.0], [2.088, 10.439, 0.0], [-2.088, 6.264, 0.0], [0.0, 10.439, 1.579], [-4.176, 6.264, 1.579], [-4.176, 10.439, 1.579], [-4.176, 14.615, 1.579], [0.0, 2.088, 1.579], [0.0, 6.264, 1.579], [-4.176, 4.176, 3.158], [-4.176, 8.351, 3.158], [-4.176, 12.527, 3.158], [0.0, 0.0, 3.158], [0.0, 4.176, 3.158], [0.0, 8.351, 3.158], [-2.088, 12.527, 4.531], [-6.264, 8.351, 4.531], [-6.264, 12.527, 4.531], [2.088, 8.351, 4.531], [-2.088, 4.176, 4.531], [-2.088, 8.351, 4.531], [-2.041, 10.405, 5.876], [-6.227, 6.278, 5.882], [-6.266, 10.45, 5.886], [2.053, 6.282, 5.962], [2.07, 10.425, 5.884], [-2.098, 6.271, 5.967], [-4.14, 10.44, 7.381], [-0.033, 2.11, 7.465], [-4.127, 14.871, 7.455], [0.022, 10.331, 7.51], [-4.214, 6.222, 7.548], [-0.03, 6.274, 7.644], [-4.004, 12.661, 8.72], [-4.229, 8.41, 9.034], [-0.09, 12.39, 9.077], [-0.085, 4.108, 9.168], [-8.155, 8.527, 9.221], [-0.111, 8.353, 9.293], [-6.043, 12.394, 9.972], [-2.177, 12.465, 10.353], [-2.268, 8.186, 10.476], [-2.349, 3.726, 10.617], [-5.331, 8.338, 11.306], [1.182, 7.904, 11.479], [-1.816, 6.029, 11.594], [-8.044, 9.035, 11.667], [-5.538, 5.901, 11.727], [2.294, 5.505, 11.853], [-4.719, 11.207, 11.706], [-0.991, 10.294, 12.463], [-3.327, 9.0, 12.69], [-2.297, 2.602, 12.79], [3.043, 7.621, 13.104], [-2.658, 11.967, 12.871], [-3.591, 4.692, 12.955], [-3.83, 14.096, 13.131], [0.178, 6.219, 13.082], [-6.152, 9.819, 13.121], [0.839, 3.736, 13.161], [-3.887, 6.947, 13.6], [-1.384, 8.004, 13.62], [0.762, 9.063, 13.623], [-0.374, 1.897, 13.87], [-5.314, 12.407, 13.998], [-5.947, 5.886, 14.23], [-1.647, 5.156, 14.369], [-7.35, 8.147, 14.362], [-4.132, 10.439, 14.477], [-0.836, 12.085, 14.646], [1.615, 6.809, 14.837], [-1.729, 9.848, 15.107], [-2.68, 3.049, 15.134], [-5.024, 8.288, 15.192], [0.5, 4.562, 15.313], [-4.356, 14.662, 15.373], [-3.581, 5.824, 15.732], [-0.758, 7.049, 15.782], [-6.508, 10.531, 15.75], [-3.06, 12.29, 15.736], [2.792, 8.737, 15.746], [-5.384, 12.505, 16.521], [0.49, 9.176, 16.105], [-1.84, 14.197, 16.67], [-0.476, 2.469, 16.537], [-2.791, 7.918, 16.69], [1.82, 6.3, 17.045], [-0.57, 11.8, 16.968], [-7.237, 8.07, 16.862], [-1.536, 4.633, 17.044], [-3.911, 9.999, 16.955], [0.988, 3.832, 17.869], [-1.18, 9.339, 17.774], [-3.943, 13.867, 17.927], [-2.579, 2.105, 17.776], [-4.794, 7.529, 17.818], [-0.094, 6.029, 18.298], [-2.576, 11.491, 18.175], [3.31, 7.7, 18.186], [-3.294, 4.36, 18.553], [-5.986, 9.708, 18.1], [-4.884, 11.593, 19.034], [1.063, 8.137, 19.021], [-1.398, 13.435, 19.016], [0.062, 1.446, 18.87], [-2.337, 6.642, 18.863], [2.142, 5.601, 19.673], [-0.255, 10.786, 19.89], [-6.941, 7.466, 19.453], [-1.096, 4.03, 19.677], [-3.437, 9.257, 19.567], [1.253, 3.428, 20.272], [-1.242, 8.589, 20.134], [-3.962, 14.054, 20.496], [-2.104, 1.876, 20.21], [-4.702, 7.349, 20.278], [-0.294, 6.473, 20.677], [-2.745, 11.842, 20.622], [3.178, 7.986, 20.731], [-3.576, 5.063, 20.769], [-6.001, 9.655, 20.69], [-5.141, 12.299, 21.644], [0.692, 8.848, 21.558], [-1.873, 14.284, 21.607], [-0.182, 2.054, 21.54], [-2.732, 7.331, 21.567], [1.723, 6.667, 22.004], [-0.814, 12.072, 22.108], [-7.381, 8.298, 22.121], [-1.635, 5.119, 22.149], [-4.064, 10.142, 21.902]]}}], "notes_on_the_results": {"notes": ["at electron barriers under 0.19 eV the Fermi level is inside r²SCAN's own conduction band, whose electrons may hold the barrier up", "the search could add or remove atoms at the chemical potentials given, as if from a reservoir, and the interface energy includes what that gained; had the two crystals been their only source, with pure elements left over or the alloy's proportions shifted, the same cells would give 1.10 J/m², or less if those elements reacted in turn", "along (001) this ordered alloy is a stack of pure planes, and the search tried only three of each face's four endings, so which parent compound's layer meets the contact, and a surplus of up to a plane, may come from that limit or from only a slight preference"]}, "run_times": ["structure search with the learned potential PET-MAD (213 atoms): 1,077 s on 16 vCPUs (AMD EPYC).", "r²SCAN relaxation in our DFT code (213 atoms): 1,158 s on 60 vCPUs (AMD EPYC).", "r²SCAN single point in our DFT code (213 atoms): 800 s on 60 vCPUs (AMD EPYC)."]}